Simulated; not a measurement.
{"formula": "KLi2NbSe4", "space_group": "I-42m", "property": "refractive index and optical absorption", "method": {"name": "r²SCAN+rVV10 by independent particles, moved to HSE06's gap, without excitons, local fields, phonons or spin–orbit coupling", "program": "dft", "known_error": "In our tests on 54 crystals with direct gaps over 1.2 eV, it missed the refractive index measured below the gap by 3% on average, while Abbe numbers were about a quarter too high, and absorption near the edge was often only half the measured."}, "notes": ["The onsets share the error of HSE06's gap. In our tests on 150 semiconductors to which it gave 1 to 4 eV, HSE06 missed the measured gap by 0.3 eV on average, and was up to about 1 eV too narrow in ionic ones.", "Coordinates of k are in the reciprocal axes of the conventional cell.", "The remaining notes are on the crystal's structure and ground state.", "The gap in r²SCAN+rVV10 is typically 20 to 30% too narrow, by our tests."], "structure": {"cell": {"a": 7.007, "c": 8.65}, "sites": [["K", "2a", 0, 0, 0], ["Li", "4d", 0, 0.5, 0.25], ["Nb", "2b", 0, 0, 0.5], ["Se", "8i", 0.1987, 0.1987, 0.3402]], "relaxed_in": "r²SCAN+rVV10", "starting_structure": "a calculated one from the Alexandria database"}, "values": {"refractive_index_at_long_wavelengths": 2.39, "electronic_permittivity": 5.71, "refractive_index_at_589_nm": 2.7, "refractive_index_at_589_nm_by_polarisation": {"across c": 2.68, "along c": 2.75}, "birefringence_at_long_wavelengths": 0.001, "birefringence_at_589_nm": 0.065, "abbe_number": null, "onset_of_direct_absorption_at_1_per_μm_eV": 2.36, "onset_above_band_gap_eV": 0.02, "onset_of_direct_absorption_at_10_per_μm_eV": 2.67, "direct_absorption_at_589_nm_per_μm": 0, "efficiency_of_an_ideal_solar_cell_0.5_μm_thick_by_direct_absorption_percent": 14.9}, "ground_state": {"method": "r²SCAN+rVV10", "program": "dft", "energy_above_hull_meV_per_atom": 47, "magnetic_order": "none"}, "notes_on_the_results": {"notes": ["Every transition is moved up by 0.52 eV, which makes the least direct gap 2.34 eV, as in HSE06. That is also its band gap.", "The transition across r²SCAN+rVV10's least direct gap, at the zone-boundary point k = (0, 0, 1), is weak: its Kane energy 2|p|²/m is 0.97 eV, as a mean over polarisations (0.00 across c and 2.9 along c). The first transition at that point whose mean Kane energy is 1 eV or more lies 0.20 eV higher.", "Some polarisation reaches 1 per μm at 2.34 eV, and at 2.47 eV all of them do, a spread of 0.13 eV. By axis, it is first reached at 2.47 eV across c and 2.34 eV along c.", "Up to 9 eV, the mean ε₂, smoothed by 0.1 eV, has 5 peaks, of which the lowest in energy and the most prominent are 5.2 at 3.0 eV, 7.2 at 4.1 eV, 8.5 at 5.1 eV and 4.5 at 6.5 eV.", "The mean index rises by 0.4777 from 656 to 486 nm, for an Abbe number of 3.6, which doesn't count, since the crystal absorbs at or near those wavelengths.", "Sunlight (AM1.5G) offers 8.3 mA/cm² above the band gap of 2.34 eV, of which a film 500 nm thick on a mirror, with no reflection at its front, absorbs 7.9. With only the radiative loss of a perfect absorber with that gap, a film's efficiency would be 14.9%."]}, "run_times": {"this_property": ["HSE06 single point with band energies (8 atoms, 75 k-points, bands at 4 k-points): 19 s on 16 vCPUs (AMD EPYC).", "r²SCAN+rVV10 single point with independent-particle optics (8 atoms, 72 k-points, 36-point k-mesh for the optics, 90 bands, k·p interpolation between the k-points): 20 s on 4 vCPUs (Intel Xeon).", "r²SCAN+rVV10 single point with independent-particle optics (8 atoms, 72 k-points, 1 k-point for the optics, 20 empty bands): 13 s on 4 vCPUs (Intel Xeon).", "Together these used 7.3 vCPU-minutes."]}}